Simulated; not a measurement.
{"formula": "La3NbO4Se2F2", "space_group": "Pnma", "property": "refractive index and optical absorption", "method": {"name": "r²SCAN by independent particles, moved to HSE06's gap, without excitons, local fields, phonons or spin–orbit coupling", "program": "dft", "known_error": "In our tests on 54 crystals with direct gaps over 1.2 eV, it missed the refractive index measured below the gap by 3% on average, while Abbe numbers were about a quarter too high, and absorption near the edge was often only half the measured."}, "notes": ["r²SCAN misplaces the f levels of La, so the transitions from or to them are unreliable.", "The onsets share the error of HSE06's gap. In our tests on 25 oxides of early transition metals to which it gave 2 to 4 eV, HSE06 missed the measured gap, mostly an edge of absorption, by 0.4 eV on average, and was usually too wide.", "The remaining notes are on the crystal's structure and ground state.", "The gap in r²SCAN is typically 20 to 30% too narrow, by our tests."], "caution": "Some of these results are doubtful; see the notes after them.", "values": {"refractive_index_at_long_wavelengths": 2.29, "electronic_permittivity": 5.24, "refractive_index_at_589_nm": 2.39, "refractive_index_at_589_nm_by_polarisation": {"along a": 2.42, "along b": 2.4, "along c": 2.35}, "birefringence_at_long_wavelengths": 0.061, "birefringence_at_589_nm": 0.07, "abbe_number": null, "onset_of_direct_absorption_at_1_per_μm_eV": 3.22, "onset_above_band_gap_eV": 0.55, "onset_of_direct_absorption_at_10_per_μm_eV": 3.73, "direct_absorption_at_589_nm_per_μm": 0, "efficiency_of_an_ideal_solar_cell_0.5_μm_thick_by_direct_absorption_percent": 3.3}, "structure": {"cell": {"a": 11.357, "b": 4.006, "c": 18.173}, "sites": [["La", "4c", 0.004, 0.25, 0.1067], ["La", "4c", 0.0656, 0.25, 0.6987], ["La", "4c", 0.2938, 0.25, 0.9679], ["Nb", "4c", 0.1938, 0.25, 0.3046], ["O", "4c", 0.0547, 0.25, 0.2458], ["O", "4c", 0.282, 0.25, 0.3999], ["O", "4c", 0.3153, 0.25, 0.2398], ["O", "4c", 0.3277, 0.25, 0.8203], ["Se", "4c", 0.007, 0.25, 0.42], ["Se", "4c", 0.2851, 0.25, 0.5915], ["F", "4c", 0.0618, 0.25, 0.8314], ["F", "4c", 0.0692, 0.25, 0.9732]], "relaxed_in": "r²SCAN", "starting_structure": "a calculated one from the Materials Project"}, "ground_state": {"method": "r²SCAN", "program": "dft", "energy_above_hull_meV_per_atom": 0, "magnetic_order": "none"}, "notes_on_the_results": {"notes": ["Every transition is moved up by 0.66 eV, which makes the least direct gap 2.66 eV, as in HSE06. That is also its band gap.", "The transition across r²SCAN's least direct gap, at Γ, is forbidden or nearly so: its Kane energy 2|p|²/m is under 0.01 eV. The first transition at that point whose mean Kane energy is 1 eV or more lies 1.11 eV higher.", "Direct absorption that is under 1 per μm, but can still matter in a thick piece, begins at the least direct gap of 2.66 eV.", "Some polarisation reaches 1 per μm at 2.97 eV, and at 3.25 eV all of them do, a spread of 0.28 eV. By axis, it is first reached at 3.25 eV along a, 2.97 eV along b and 3.20 eV along c. In between, the strongest absorption falls back to 0.36 per μm, at 3.18 eV.", "Up to 10 eV, the mean ε₂, smoothed, has peaks of 1.3 at 3.8 eV, 4.9 at 4.9 eV and 9.3 at 7.0 eV.", "The mean index rises by 0.0888 from 656 to 486 nm, for an Abbe number of 15.7, which doesn't count, since the crystal absorbs at or near those wavelengths.", "Sunlight (AM1.5G) offers 4.4 mA/cm² above the band gap of 2.66 eV, of which a film 500 nm thick on a mirror, with no reflection at its front, absorbs 1.5. With only the radiative loss of a perfect absorber with that gap, a film's efficiency would be 3.3%.", "Spin–orbit coupling, which is left out, narrows the band gap by 0.06 eV, and may move the onsets by as much."]}, "run_times": {"this_property": ["HSE06 single point with band energies (48 atoms, 10 k-points, bands at 3 k-points): 91 s on 32 vCPUs (AMD EPYC).", "r²SCAN single point with independent-particle optics, 2 runs (48 atoms, 20 k-points): 61 s (1 k-point for the optics, 236 empty bands) and 32 min (329 empty bands) on 16 vCPUs (AMD EPYC).", "Together these used 9.7 vCPU-hours."]}}